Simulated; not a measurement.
{"formula": "Rb4CaNp3O12", "space_group": "Im-3m", "property": "magnetic ground state among collinear orders", "method": {"name": "r²SCAN", "program": "dft", "known_error": "On compounds of Ce, Yb and the actinides in our tests, it told rightly whether a magnet has a net moment or is an antiferromagnet in 29 of 41, and gave moments to 30 of 43 that have no magnetic order."}, "notes": ["The moments are spins alone, and a site's is that within a sphere whose radius is about 0.4 of its atom's shortest bond.", "A label such as O2 counts that element's sites, in the structure's order.", "The values with spin–orbit coupling rest on a further run, with no atom moved and the spins started along c. All the others leave it out. A small change in an actinide's spin doesn't show that the coupling matters little.", "A partly filled 5f shell has several states in r²SCAN, and a calculation can end in one that is up to 0.1 eV per atom above the lowest, with another gap and another ranking of the magnetic orders.", "The moments on neptunium are the spins alone, without the orbital moment, which opposes the spin and is usually as large or larger. The real moments on neptunium, and their order, may be quite different, or they may vanish.", "r²SCAN puts the filled 5f levels of neptunium too high and the empty ones too low, so the real gap may be much wider than r²SCAN's, as it was by 1.5 to 2 eV in our tests of three dioxides.", "With spin–orbit coupling a gap in r²SCAN is usually too narrow, so it needn't be nearer the real one than the gap without."], "caution": "Some of these results are doubtful; see the notes after them.", "values": {"magnetic_order": "antiferromagnetic", "kind_of_order_is_decided_in_this_method": true, "net_moment_μB_per_formula_unit": 0.0, "site_moments_μB": {"Np": [0.96, -0.96], "O2": [0.04, -0.04]}, "with_spin_orbit": {"sizes_of_spin_moments_μB": {"Np": 0.9}}, "without_it_on_the_same_k_points": {"sizes_of_spin_moments_μB": {"Np": 0.96}}, "list_of_orders": [{"order": "the ground state's order (spins opposed in all of the Np–Np pairs at 4.31 Å)", "energy_meV_per_magnetic_atom": -14.2}, {"order": "spins opposed in 2/3 of the Np–Np pairs at 4.31 Å", "energy_meV_per_magnetic_atom": -9.6}, {"order": "spins opposed in 1/3 of the Np–Np pairs at 4.31 Å", "energy_meV_per_magnetic_atom": -4.6}, {"order": "parallel spins", "energy_meV_per_magnetic_atom": 0}]}, "structure": {"cell": {"a": 8.618}, "sites": [["Rb", "8c", 0.25, 0.25, 0.25], ["Ca", "2a", 0, 0, 0], ["Np", "6b", 0, 0.5, 0.5], ["O", "12d", 0.25, 0, 0.5], ["O", "12e", 0.2763, 0, 0]], "relaxed_in": "r²SCAN", "starting_structure": "a calculated one from the Alexandria database"}, "ground_state": {"method": "r²SCAN", "program": "dft", "energy_above_hull_meV_per_atom": 0}, "notes_on_the_results": {"notes": ["By their coarse meshes of k-points, the list's energies can be several meV off.", "Spins are opposed in all of the Np–Np pairs at 4.31 Å and in none at 6.09 Å. The spins form alternating (111) layers, 2.5 Å apart. The pairs that O bridges at over 140° are Np–O–Np at 4.31 Å (180°), all opposed.", "This is the lowest state found from five collinear starts. The list's distances and energies, per Np, are from rougher runs with fewer k-points, on the structure relaxed from parallel spins. With the full k-points, and relaxed only where that promised a gain, this state lies 14.5 meV per Np below parallel spins. Relaxing this order promised next to no gain, so its structure is the one to which the parallel start relaxed. The list leaves out the state without moments, which lies at +652.", "The ground state's band edges weren't searched for again with spin–orbit coupling, so its gap with that may be too wide."]}}